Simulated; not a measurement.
{"series": "Bi on Se's site in different crystals", "what_changes": "the host, in order of its band gap", "about": "These values are gathered from the members' own records, and the series may have further members that aren't given here. A pair of members is compared in the methods that have both. The methods disagree on it if two put it in opposite orders, each by more than any stated margin, and it's otherwise too close to tell if one is within that margin. Signs are counted likewise. A percentage is null where the mean size is within the margin. Agreement between methods doesn't show that they're right.", "quantities": [{"quantity": "the donor level, at which it stops being positive, in eV below the conduction-band bottom", "methods_and_checks": ["Each member is one guest atom in a supercell at one k-point, corrected for the cell's size, and usually by a larger cell in r²SCAN, which in narrow gaps has four. With VASP its structures were searched for in PBEsol and relaxed in r²SCAN, with rVV10 where that is named. The hybrids HSE06 and DD-RSH-CAM, in our DFT code, start mainly from those and from each other's, and r²SCAN's levels are set against HSE06's band edges, so the three aren't independent. Spin–orbit coupling is left out. Where an element has several sites, members may be on different ones. A value that isn't settled is left out, and the members' own records have further doubts. On 104 measured levels r²SCAN was 14% of the gap off on average, which passed our mark. It missed on 3d metals on a site and in Ge. On 105 measured levels HSE06 was 13% of the gap off on average, which passed our mark. It missed on 3d metals on a site, on interstitials and in Ge. On 98 measured levels DD-RSH-CAM was 16% of the gap off on average, which passed our mark. It missed on 3d metals on a site, on interstitials, in Ge, on single acceptors, on interstitial hydrogen and on 3d metals. The tests of the method as it's run here weren't blind: the calculation, and our rules for which values count, were refined after results on those cases had been seen, though nothing was fitted to them. In earlier blind tests against measurement, all three passed our mark on hydrogen and missed it on single donors, and r²SCAN passed it on 3d metals and missed it on single acceptors. A level in the gap is never negative, so the tally of signs says nothing here."], "members": [{"member": "PbSe (Fm-3m)", "note": "None was found in each method."}, {"member": "As2Se3 (C2/m)", "note": "It is (+1/−1) in r²SCAN+rVV10 and DD-RSH-CAM. It isn't settled in HSE06.", "r²SCAN+rVV10": 0.66, "DD-RSH-CAM": 0.51}, {"member": "InSe (R3m)", "note": "None was found in r²SCAN+rVV10 and HSE06. It isn't settled in DD-RSH-CAM."}, {"member": "MoSe2 (P6_3/mmc)", "note": "None was found in each method."}, {"member": "GeSe (Pnma)", "note": "It is (+1/−1) in r²SCAN+rVV10. A spread carrier makes it less sure in DD-RSH-CAM.", "r²SCAN+rVV10": 1.08, "HSE06": 1.13, "DD-RSH-CAM": 1.05}, {"member": "CdSe (P6_3mc)", "r²SCAN+rVV10": 1.0, "HSE06": 1.02, "DD-RSH-CAM": 1.26}, {"member": "Ge4Se3S (P-1)", "note": "A spread carrier makes it less sure in HSE06 and DD-RSH-CAM. None is counted, though there may be one, in r²SCAN+rVV10.", "HSE06": 1.2, "DD-RSH-CAM": 1.11}, {"member": "Sb2Se3 (Pnma)", "note": "It is (+1/−1) in each method.", "r²SCAN+rVV10": 0.59, "HSE06": 0.58, "DD-RSH-CAM": 0.55}, {"member": "WSe2 (P6_3/mmc)", "note": "None was found in each method."}, {"member": "Ge4SeS3 (P-1)", "note": "None is counted, though there may be one, in r²SCAN+rVV10.", "HSE06": 1.3, "DD-RSH-CAM": 1.2}, {"member": "As2Se3 (P2_1/c)", "r²SCAN+rVV10": 1.41, "HSE06": 1.41, "DD-RSH-CAM": 1.46}, {"member": "GeSe2 (I-42d)", "r²SCAN+rVV10": 1.34, "HSE06": 1.37, "DD-RSH-CAM": 1.58}, {"member": "GeAsSe (Pnna)", "r²SCAN+rVV10": 1.56, "HSE06": 1.48, "DD-RSH-CAM": 1.57}, {"member": "ZnSe (F-43m)", "r²SCAN": 1.68, "HSE06": 1.72, "DD-RSH-CAM": 2.06}, {"member": "MgZn7Se8 (F-43m)", "r²SCAN": 1.69, "HSE06": 1.75, "DD-RSH-CAM": 2.12}, {"member": "MgZn3Se4 (P-43m)", "note": "It was also given starting structures that our other runs suggested, which other members may have lacked.", "r²SCAN": 1.79, "HSE06": 1.83, "DD-RSH-CAM": 2.2}, {"member": "Zn4SeS3 (P-43m)", "r²SCAN": 1.98, "HSE06": 2.03, "DD-RSH-CAM": 2.32}, {"member": "MgZnSe2 (P-4m2)", "r²SCAN+rVV10": 1.94, "HSE06": 1.87, "DD-RSH-CAM": 2.29}], "agreement": {"margin": 0.05, "all methods": {"on_each_member's_sign": {"agree": 14, "disagree": 0}, "on_each_pair's_order": {"agree": 76, "disagree": 4, "too_close_to_tell": 5}}, "HSE06 against DD-RSH-CAM": {"on_each_member's_sign": {"agree": 13, "disagree": 0}, "on_each_pair's_order": {"agree": 70, "disagree": 3, "too_close_to_tell": 5}, "mean_difference": -0.16, "mean_absolute_difference_as_percent_of_the_mean_size": 12.9, "mean_absolute_difference_in_changes_between_members_as_percent_of_their_mean_size": 34.9}, "r²SCAN+rVV10 against DD-RSH-CAM": {"on_each_member's_sign": {"agree": 8, "disagree": 0}, "on_each_pair's_order": {"agree": 24, "disagree": 2, "too_close_to_tell": 2}, "mean_difference": -0.0863, "mean_absolute_difference_as_percent_of_the_mean_size": 11.0, "mean_absolute_difference_in_changes_between_members_as_percent_of_their_mean_size": 30.2}, "r²SCAN against DD-RSH-CAM": {"on_each_member's_sign": {"agree": 4, "disagree": 0}, "on_each_pair's_order": {"agree": 5, "disagree": 0, "too_close_to_tell": 1}, "mean_difference": -0.39, "mean_absolute_difference_as_percent_of_the_mean_size": 17.9, "mean_absolute_difference_in_changes_between_members_as_percent_of_their_mean_size": 34.9}}}, {"quantity": "the acceptor level, at which it turns negative, in eV above the valence-band top", "methods_and_checks": ["Each member is one guest atom in a supercell at one k-point, corrected for the cell's size, and usually by a larger cell in r²SCAN, which in narrow gaps has four. With VASP its structures were searched for in PBEsol and relaxed in r²SCAN, with rVV10 where that is named. The hybrids HSE06 and DD-RSH-CAM, in our DFT code, start mainly from those and from each other's, and r²SCAN's levels are set against HSE06's band edges, so the three aren't independent. Spin–orbit coupling is left out. Where an element has several sites, members may be on different ones. A value that isn't settled is left out, and the members' own records have further doubts. On 104 measured levels r²SCAN was 14% of the gap off on average, which passed our mark. It missed on 3d metals on a site and in Ge. On 105 measured levels HSE06 was 13% of the gap off on average, which passed our mark. It missed on 3d metals on a site, on interstitials and in Ge. On 98 measured levels DD-RSH-CAM was 16% of the gap off on average, which passed our mark. It missed on 3d metals on a site, on interstitials, in Ge, on single acceptors, on interstitial hydrogen and on 3d metals. The tests of the method as it's run here weren't blind: the calculation, and our rules for which values count, were refined after results on those cases had been seen, though nothing was fitted to them. In earlier blind tests against measurement, all three passed our mark on hydrogen and missed it on single donors, and r²SCAN passed it on 3d metals and missed it on single acceptors. A level in the gap is never negative, so the tally of signs says nothing here."], "members": [{"member": "PbSe (Fm-3m)", "note": "A hydrogen-like model gives it in r²SCAN+rVV10. A spread carrier makes it less sure in HSE06 and DD-RSH-CAM.", "r²SCAN+rVV10": 0.0, "DD-RSH-CAM": 0.08}, {"member": "As2Se3 (C2/m)", "note": "It is (+1/−1) in r²SCAN+rVV10 and DD-RSH-CAM. It isn't settled in HSE06.", "r²SCAN+rVV10": 0.4, "DD-RSH-CAM": 0.43}, {"member": "InSe (R3m)", "note": "A spread carrier makes it less sure in HSE06. It isn't settled in DD-RSH-CAM.", "r²SCAN+rVV10": 0.11, "HSE06": 0.22}, {"member": "MoSe2 (P6_3/mmc)", "r²SCAN+rVV10": 0.27, "DD-RSH-CAM": 0.18}, {"member": "GeSe (Pnma)", "note": "It is (+1/−1) in r²SCAN+rVV10. A spread carrier makes it less sure in DD-RSH-CAM.", "r²SCAN+rVV10": 0.28, "HSE06": 0.42, "DD-RSH-CAM": 0.43}, {"member": "CdSe (P6_3mc)", "r²SCAN+rVV10": 1.08, "HSE06": 1.07, "DD-RSH-CAM": 1.35}, {"member": "Ge4Se3S (P-1)", "note": "A spread carrier makes it less sure in HSE06 and DD-RSH-CAM.", "r²SCAN+rVV10": 0.32, "HSE06": 0.48, "DD-RSH-CAM": 0.49}, {"member": "Sb2Se3 (Pnma)", "note": "It is (+1/−1) in each method.", "r²SCAN+rVV10": 0.82, "HSE06": 0.86, "DD-RSH-CAM": 0.82}, {"member": "WSe2 (P6_3/mmc)", "r²SCAN+rVV10": 0.28, "HSE06": 0.18, "DD-RSH-CAM": 0.23}, {"member": "Ge4SeS3 (P-1)", "r²SCAN+rVV10": 0.56, "HSE06": 0.55, "DD-RSH-CAM": 0.56}, {"member": "As2Se3 (P2_1/c)", "r²SCAN+rVV10": 1.1, "HSE06": 1.16, "DD-RSH-CAM": 1.21}, {"member": "GeSe2 (I-42d)", "r²SCAN+rVV10": 1.65, "HSE06": 1.77, "DD-RSH-CAM": 1.99}, {"member": "GeAsSe (Pnna)", "r²SCAN+rVV10": 1.47, "HSE06": 1.53, "DD-RSH-CAM": 1.57}, {"member": "ZnSe (F-43m)", "r²SCAN": 1.31, "HSE06": 1.25, "DD-RSH-CAM": 1.6}, {"member": "MgZn7Se8 (F-43m)", "r²SCAN": 1.36, "HSE06": 1.3, "DD-RSH-CAM": 1.67}, {"member": "MgZn3Se4 (P-43m)", "note": "It was also given starting structures that our other runs suggested, which other members may have lacked.", "r²SCAN": 1.57, "HSE06": 1.52, "DD-RSH-CAM": 1.89}, {"member": "Zn4SeS3 (P-43m)", "r²SCAN": 1.58, "HSE06": 1.53, "DD-RSH-CAM": 1.94}, {"member": "MgZnSe2 (P-4m2)", "r²SCAN+rVV10": 1.83, "HSE06": 1.79, "DD-RSH-CAM": 2.2}]}, {"quantity": "formation energy from the elements at 0 K, with the Fermi level in mid-gap, in eV", "methods_and_checks": ["The guest comes from its element at 0 K, and any atom that it replaces returns to its own, so no compound limits their chemical potentials. The Fermi level is in the middle of HSE06's gap, and each method has its own lowest charge there. The elements have r²SCAN's structures and magnetic orders in each method, but for weak moments and moves worth under 0.05 eV, and any change that r²SCAN found in a larger supercell is added in each. Unless it's noted otherwise, the r²SCAN and rev-vdW-DF2 values are VASP's, shifted by our DFT code's difference from it on single points in r²SCAN. The HSE06 value comes from the same code and supercells as its levels, with no dispersion forces. The rev-vdW-DF2 value comes from single points in VASP on r²SCAN's structures and spins, at each charge within 0.5 eV of the lowest in r²SCAN. HSE06's and rev-vdW-DF2's formation energies haven't been checked against measurements."], "members": [{"member": "PbSe (Fm-3m)", "r²SCAN+rVV10": 2.1, "HSE06": 2.08, "rev-vdW-DF2": 1.94}, {"member": "As2Se3 (C2/m)", "r²SCAN+rVV10": 0.95, "rev-vdW-DF2": 0.98}, {"member": "InSe (R3m)", "r²SCAN+rVV10": 2.01, "HSE06": 2.06, "rev-vdW-DF2": 1.81}, {"member": "MoSe2 (P6_3/mmc)", "r²SCAN+rVV10": 1.94, "HSE06": 1.85, "rev-vdW-DF2": 1.85}, {"member": "GeSe (Pnma)", "r²SCAN+rVV10": 1.7, "HSE06": 1.73, "rev-vdW-DF2": 1.61}, {"member": "CdSe (P6_3mc)", "r²SCAN+rVV10": 2.91, "HSE06": 3.05, "rev-vdW-DF2": 2.72}, {"member": "Ge4Se3S (P-1)", "r²SCAN+rVV10": 1.71, "HSE06": 1.75, "rev-vdW-DF2": 1.65}, {"member": "Sb2Se3 (Pnma)", "r²SCAN+rVV10": 1.21, "HSE06": 1.19, "rev-vdW-DF2": 1.14}, {"member": "WSe2 (P6_3/mmc)", "r²SCAN+rVV10": 2.23, "HSE06": 2.21, "rev-vdW-DF2": 2.16}, {"member": "Ge4SeS3 (P-1)", "r²SCAN+rVV10": 1.87, "HSE06": 1.91, "rev-vdW-DF2": 1.81}, {"member": "As2Se3 (P2_1/c)", "r²SCAN+rVV10": 1.01, "HSE06": 1.11, "rev-vdW-DF2": 0.96}, {"member": "GeSe2 (I-42d)", "note": "The charge in mid-gap is 0 in r²SCAN+rVV10, 0 in HSE06, +1 in rev-vdW-DF2.", "r²SCAN+rVV10": 1.25, "HSE06": 1.39, "rev-vdW-DF2": 0.95}, {"member": "GeAsSe (Pnna)", "r²SCAN+rVV10": 1.57, "HSE06": 1.66, "rev-vdW-DF2": 1.41}, {"member": "ZnSe (F-43m)", "r²SCAN": 3.32, "HSE06": 3.49, "rev-vdW-DF2": 3.13}, {"member": "MgZn7Se8 (F-43m)", "r²SCAN": 3.24, "HSE06": 3.41, "rev-vdW-DF2": 3.1}, {"member": "MgZn3Se4 (P-43m)", "note": "It was also given starting structures that our other runs suggested, which other members may have lacked.", "r²SCAN": 3.4, "rev-vdW-DF2": 3.26}, {"member": "Zn4SeS3 (P-43m)", "r²SCAN": 3.8, "rev-vdW-DF2": 3.6}, {"member": "MgZnSe2 (P-4m2)", "r²SCAN+rVV10": 3.57, "HSE06": 3.68, "rev-vdW-DF2": 3.45}], "agreement": {"margin": 0.1, "all methods": {"on_each_member's_sign": {"agree": 18, "disagree": 0}, "on_each_pair's_order": {"agree": 107, "disagree": 1, "too_close_to_tell": 15}}, "HSE06 against rev-vdW-DF2": {"on_each_member's_sign": {"agree": 15, "disagree": 0}, "on_each_pair's_order": {"agree": 92, "disagree": 1, "too_close_to_tell": 12}, "mean_difference": 0.192, "mean_absolute_difference_as_percent_of_the_mean_size": 9.7, "mean_absolute_difference_in_changes_between_members_as_percent_of_their_mean_size": 16.7}, "r²SCAN+rVV10 against rev-vdW-DF2": {"on_each_member's_sign": {"agree": 14, "disagree": 0}, "on_each_pair's_order": {"agree": 81, "disagree": 0, "too_close_to_tell": 10}, "mean_difference": 0.114, "mean_absolute_difference_as_percent_of_the_mean_size": 6.8, "mean_absolute_difference_in_changes_between_members_as_percent_of_their_mean_size": 11.8}, "r²SCAN against rev-vdW-DF2": {"on_each_member's_sign": {"agree": 4, "disagree": 0}, "on_each_pair's_order": {"agree": 4, "disagree": 0, "too_close_to_tell": 2}, "mean_difference": 0.167, "mean_absolute_difference_as_percent_of_the_mean_size": 5.1, "mean_absolute_difference_in_changes_between_members_as_percent_of_their_mean_size": 14.1}}}]}